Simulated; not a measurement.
{"series": "The residual resistivity of Al3Zr (D023) with defects, about 3 for each 100 of all the crystal's sites", "what_changes": "the defect", "about": "These values are gathered from the members' own records, and the series may have further members that aren't given here. A pair of members is compared in the methods that have both. The methods disagree on it if two put it in opposite orders, each by more than any stated margin, and it's otherwise too close to tell if one is within that margin. Signs are counted likewise. A percentage is null where the mean size is within the margin. Agreement between methods doesn't show that they're right.", "quantities": [{"quantity": "the residual resistivity, in µΩ·cm", "methods_and_checks": [{"for": ["Al on sites of Zr", "Zr on sites of Al", "vacancies on sites of Al", "vacancies on sites of Zr"], "about": "The Kubo–Greenwood formula on plane-wave DFT in VASP, with our own extrapolation from an added scattering rate η to none, in three random supercells of about 200 sites, with their atoms at rest after relaxations by a learned potential and then PBEsol. The cells' scatter leaves a value unsure by several per cent or more, in all the methods alike, so close members' order is unsure. We didn't calculate whether a crystal would hold so much disorder. We compared about 680 of our results with about 3 defects for each 100 sites, in PBEsol, with the dilute limit by another method and program, which they needn't match exactly. In hosts with ample carriers, about 530 defects with no spin gave a median of 0.99 times that limit, with four fifths between 0.78 and 1.22 times, and all between 0.3 and 2.5. Another 70 weak scatterers, whose limit is under 5 µΩ·cm, gave 0.8 to 2.3 times, and 34 that were run with spin 0.2 to 1.9. In semimetals and other hosts with few carriers, 46 gave 0.1 to 3.3 times. That leaves out the cases that we call unresolved and ten whose guests lay in another place, and no larger amount was compared. The functionals share these errors, so their spread is no bound on them. This method narrowly passed its lab check on crystals. r²SCAN (or PBEsol, for three with moments) was off by a factor of 1.32 on average, where our limit for passing is 1.35, against the measured residual resistivities of 21 crystals with 2 to 26% of vacancies or solutes. It gave 0.6 to 1.3 times the measured value, but 3.5 times for one nitride whose perfect crystal is unstable. It put in the right order all ten pairs that differ only in amount, and whose measured values differ by over 20%. None had interstitials or exchanged atoms, and none was of NiAl, TiN, Ru, Mo, Rh or Ir."}, {"for": ["O between the sites"], "about": "The Kubo–Greenwood formula on plane-wave DFT in VASP, with our own extrapolation from an added scattering rate η to none, in three random supercells of about 200 sites, with their atoms at rest after relaxations by a learned potential and then PBEsol. That potential alone chose the place between the sites. The cells' scatter leaves a value unsure by several per cent or more, in all the methods alike, so close members' order is unsure. We didn't calculate whether a crystal would hold so much disorder. We compared about 680 of our results with about 3 defects for each 100 sites, in PBEsol, with the dilute limit by another method and program, which they needn't match exactly. In hosts with ample carriers, about 530 defects with no spin gave a median of 0.99 times that limit, with four fifths between 0.78 and 1.22 times, and all between 0.3 and 2.5. Another 70 weak scatterers, whose limit is under 5 µΩ·cm, gave 0.8 to 2.3 times, and 34 that were run with spin 0.2 to 1.9. In semimetals and other hosts with few carriers, 46 gave 0.1 to 3.3 times. That leaves out the cases that we call unresolved and ten whose guests lay in another place, and no larger amount was compared. The functionals share these errors, so their spread is no bound on them. This method narrowly passed its lab check on crystals. r²SCAN (or PBEsol, for three with moments) was off by a factor of 1.32 on average, where our limit for passing is 1.35, against the measured residual resistivities of 21 crystals with 2 to 26% of vacancies or solutes. It gave 0.6 to 1.3 times the measured value, but 3.5 times for one nitride whose perfect crystal is unstable. It put in the right order all ten pairs that differ only in amount, and whose measured values differ by over 20%. None had interstitials or exchanged atoms, and none was of NiAl, TiN, Ru, Mo, Rh or Ir."}], "members": [{"member": "Al on sites of Zr", "r²SCAN": 93.4, "PBEsol": 94.3, "LDA": 95.2}, {"member": "O between the sites", "r²SCAN": 84.0, "PBEsol": 84.2, "LDA": 84.6}, {"member": "Zr on sites of Al", "r²SCAN": 96.5, "PBEsol": 98.2, "LDA": 98.9}, {"member": "vacancies on sites of Al", "r²SCAN": 56.3, "PBEsol": 55.2, "LDA": 55.4}, {"member": "vacancies on sites of Zr", "r²SCAN": 101.0, "PBEsol": 101.0, "LDA": 101.0}], "agreement": {"margin": 2.0, "all methods": {"on_each_member's_sign": {"agree": 5, "disagree": 0}, "on_each_pair's_order": {"agree": 10, "disagree": 0}}, "PBEsol against r²SCAN": {"on_each_member's_sign": {"agree": 5, "disagree": 0}, "on_each_pair's_order": {"agree": 10, "disagree": 0}, "mean_difference": 0.34, "mean_absolute_difference_as_percent_of_the_mean_size": 0.9, "mean_absolute_difference_in_changes_between_members_as_percent_of_their_mean_size": 6.4}, "LDA against r²SCAN": {"on_each_member's_sign": {"agree": 5, "disagree": 0}, "on_each_pair's_order": {"agree": 10, "disagree": 0}, "mean_difference": 0.78, "mean_absolute_difference_as_percent_of_the_mean_size": 1.3, "mean_absolute_difference_in_changes_between_members_as_percent_of_their_mean_size": 8.2}}}]}